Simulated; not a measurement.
{"formula": "GeSiO4", "space_group": "P3_121", "property": "point defect", "of": {"defect": "interstitial O"}, "method": {"name": "HSE06 supercell at one k-point, with the atoms held where r²SCAN left them after a search in PBEsol, and corrected for its size", "program": "VASP 6.6.1, with our DFT code for the band gap and the permittivities, and pydefect 0.10.1 for the correction", "known_error": "This sort of defect wasn't checked systematically, but donors' levels deeper than 0.1 eV were 0.3 eV from measured ones on average, and anion vacancies' 0.5 eV."}, "notes": ["Charges from +2 to −2 were calculated, in a supercell of 72 atoms whose images lie 9.9 Å apart. There, at one mean-value k-point, away from Γ, VASP relaxed 16 defect structures with PBEsol, and then, with r²SCAN, the best at each charge that the defect held. A relaxation stops, often at its first step in the second functional, once it is predicted to gain under 4 meV more in the first or 8 meV in the second, and that gain is counted. One that runs out of steps may have up to 50 meV left. The size correction (after Kumagai and Oba) uses a static permittivity of 5.1 to 5.3 by axis.", "Each charge's spin was chosen in PBEsol, at a k-point that splits degenerate levels, so a higher one may be the true one. Only its likeliest places were calculated, so a lower one may have been missed. Only the nearest neighbours are listed, so longer bonds may be left out.", "The remaining notes are on the crystal's structure and ground state.", "The gap in r²SCAN is typically 20 to 30% too narrow, by our tests."], "caution": "Some of these results are doubtful; see the notes after them.", "structure": {"cell": {"a": 4.95, "c": 11.063}, "sites": [["Ge", "3a", 0.4577, 0, "1/3"], ["Si", "3b", 0.4588, 0, "5/6"], ["O", "6c", 0.1063, 0.7015, 0.2791], ["O", "6c", 0.1254, 0.7195, 0.7867]], "relaxed_in": "r²SCAN", "starting_structure": "an ordered model of a disordered alloy, made by putting other elements into a structure from the Materials Project or the Crystallography Open Database and relaxing it with the learned potential PET-OMat"}, "values": {"host_band_gap_eV": 6.5, "stable_charges": [1, 0, -1, -2], "transition_levels": [{"charges": "+1/0", "above_valence_band_eV": 1.48, "below_conduction_band_eV": 5.03}, {"charges": "0/-1", "above_valence_band_eV": 3.79, "below_conduction_band_eV": 2.71}, {"charges": "-1/-2", "above_valence_band_eV": 4.08, "below_conduction_band_eV": 2.42}]}, "ground_state": {"method": "r²SCAN", "program": "our DFT code", "energy_above_hull_meV_per_atom": 41, "magnetic_order": "none"}, "notes_on_the_results": {"notes": ["VASP then ran HSE06 on five of the defect's structures and on the perfect cell, with the atoms held. Those are the states that were stable in r²SCAN or might become so, and the hybrid hasn't tested any other charge. The valence-band top is the perfect cell's highest level, moved by r²SCAN's step from its k-point to the true top, and the gap of 6.5 eV is HSE06's by our DFT code.", "As the Fermi level rises through the gap, the defect's charge goes from +1 to 0, then −1, then −2. (+1/0) lies 1.48 eV above the valence-band top and 5.03 eV below the conduction-band bottom. (0/−1) lies 3.79 eV above the valence-band top and 2.71 eV below the conduction-band bottom. (−1/−2) lies 4.08 eV above the valence-band top and 2.42 eV below the conduction-band bottom.", "Counting from the valence-band top, the study from r²SCAN's energies, in the same gap, has (+1/0) at 1.46 eV; (0/−1) at 3.59 eV; (−1/−2) at 4.14 eV.", "At a charge of −2, it has 1 Si at 1.72 Å and 2 Ge at 1.99 to 2.05 Å, and one O atom has moved 1.1 Å away from it. At a charge of −1, with one unpaired electron and 91% of the atoms' spin on two O, it has 1 Si at 1.82 Å, 1 Ge at 1.84 Å and 1 O at 2.05 Å, and one O atom has moved 1.0 Å away from it. At a charge of 0, it has 1 O at 1.50 Å and 1 Ge at 1.79 Å. At a charge of +1, with one unpaired electron and 95% of the atoms' spin on two O, it has 1 O at 1.34 Å, and one Ge atom has moved 0.7 Å away from it.", "At a charge of +2, HSE06 leaves a force of 1.7 eV/Å, net of any in the perfect cell, on an atom of a localised state that misses being stable by 0.50 eV, so that state might gain up to some tenths of an eV by relaxing.", "HSE06 often makes so wide a gap too narrow, by a few tenths of an eV or, in the widest, by over 2 eV, so levels may lie further from one edge or both than is given, and one just inside the true gap may be missed."]}, "run_times": {"this_property": ["Our DFT code, r²SCAN single point (18 atoms, 50 k-points): 7 s on 4 vCPUs (AMD EPYC).", "Our DFT code, HSE06 single point with band energies (18 atoms, 36 k-points, bands at 1 k-point): 31 s on 16 vCPUs (AMD EPYC).", "Our DFT code, r²SCAN single point with band energies (18 atoms, 108 k-points, bands at 4 k-points): 14 s on 4 vCPUs (AMD EPYC).", "Our DFT code, r²SCAN DFPT Γ-point phonons, permittivity and Born charges with their ground state (18 atoms, 50 k-points, 50-point k-mesh for the density and further k-points of its own for the field's response): 34 s on 16 vCPUs (AMD EPYC).", "pydefect, finite-size charge corrections, 19 runs: 2 to 3 s each on 4 vCPUs, summing to 40 s.", "Its runs, timed or not, include those on the perfect crystal, and the semilocal search for the defect's structures."]}}